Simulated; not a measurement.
{"formula": "CdFe(SO4)2", "space_group": "C2/m", "property": "Bader charges", "method": {"name": "r²SCAN+U (U = 2.5 eV on Fe), with Bader's analysis of the density", "program": "our DFT code", "known_error": "In our tests on over 100 crystals, our DFT code's and VASP's mean charges of an element differed by 0.01 e in the median, and by about 0.3 e at most, in perchlorates, where our DFT code's match a calculation with all the electrons."}, "notes": ["A Bader charge is not an oxidation state: in a salt it's usually smaller, and in an alloy it also counts how the atoms share the space.", "Our own script averages the atoms' charges, and gives any maximum of the density on a bond between two like atoms of a non-metal or metalloid to those atoms.", "The remaining notes are on the crystal's structure and ground state.", "In our tests on oxides, the gap in r²SCAN with a U missed measured ones by 0.5 eV on average, and was about as often too wide as too narrow.", "r²SCAN+U can choose the wrong magnetic order, or give one to a crystal that really has none."], "values": {"mean_charges_e": {"Cd": 1.49, "Fe": 1.59, "S": 4.09, "O": -1.41}, "mean_basin_volumes_Å3": {"Cd": 14.3, "Fe": 9.7, "S": 3.5, "O": 14.5}}, "structure": {"cell": {"a": 8.109, "b": 5.299, "c": 6.904, "beta": 91.59}, "sites": [["Cd", "2a", 0, 0, 0], ["Fe", "2c", 0, 0, 0.5], ["S", "4i", 0.3549, 0, 0.7408], ["O", "4i", 0.2454, 0, 0.5687], ["O", "4i", 0.2685, 0, 0.9241], ["O", "8j", 0.0377, 0.2701, 0.2649]], "relaxed_in": "r²SCAN+U (U = 2.5 eV on Fe)", "starting_structure": "a calculated one, made by putting other elements into a structure from the Materials Project or the Crystallography Open Database and relaxing it with the learned potential PET-OMat"}, "ground_state": {"method": "r²SCAN+U", "program": "our DFT code", "energy_above_hull_meV_per_atom": 0, "magnetic_order": "antiferromagnetic"}, "run_times": {"this_property": ["Our DFT code, r²SCAN+U single point with Bader charges (24 atoms, 144 k-points, spin-polarised): 47 s on 16 vCPUs (AMD EPYC)."]}}